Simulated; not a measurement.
{"material": "amorphous C₇₅H₂₅ at 2.478 g/cm³", "nominal_atomic_percent": {"C": 75.0, "H": 25.0}, "how_its_cells_were_made": "Learned potentials (NEPs) cooled 6 melts of about 120 atoms (starting temperature 4000 K) at 8.8 to 35 K/ps, at the stated density. Of several coolings of each, the amorphous one of lowest energy was annealed by the learned potential PET-MAD. The amorphous ones were 5 from NEP89. VASP, in r²SCAN+rVV10 without spin, then relaxed each glass's atoms at 0 K. Springs hindered gas molecules from forming while it was hot. The density is an input. So fast a quench leaves far more dangling bonds than a real film has, and the composition may really crystallise or unmix.", "remarks": ["Some of these results are doubtful; see the notes after them."], "cell": "Number 1 of 5. One cell's values scatter about the glass's.", "atoms_in_the_cell": {"C": 90, "H": 30}, "structure": {"method": "A learned potential's quench, last relaxed in r²SCAN+rVV10 by our DFT code.", "cubic_cell_side_angstrom": 9.064, "positions_angstrom": {"C": [[3.09, 5.08, 5.73], [2.41, 8.93, 2.63], [0.1, 7.08, 2.37], [8.79, 8.5, 2.55], [5.91, 0.5, 5.42], [0.43, 2.91, 0.95], [3.52, 2.75, 7.63], [0.35, 0.45, 1.82], [7.28, 7.8, 4.35], [0.36, 0.38, 7.27], [4.62, 5.48, 7.67], [0.13, 2.89, 6.09], [8.87, 4.69, 2.8], [8.98, 6.78, 5.78], [3.56, 0.64, 6.37], [0.04, 3.51, 7.51], [3.31, 3.95, 2.1], [1.77, 7.67, 0.67], [3.0, 2.0, 0.86], [6.98, 1.44, 5.03], [7.75, 1.14, 3.9], [1.34, 1.03, 5.03], [0.29, 5.02, 7.49], [5.74, 3.19, 4.19], [3.78, 6.48, 8.09], [2.68, 2.71, 2.15], [5.17, 1.97, 3.46], [2.37, 2.22, 3.4], [2.27, 0.89, 0.21], [2.16, 6.08, 6.2], [3.53, 7.81, 4.9], [5.9, 8.7, 1.2], [0.76, 0.13, 5.8], [0.74, 2.66, 8.63], [6.62, 6.37, 4.38], [6.17, 1.08, 1.25], [6.5, 3.87, 7.53], [5.13, 0.63, 6.76], [2.33, 0.79, 3.86], [7.71, 3.25, 8.04], [0.34, 4.33, 1.49], [6.72, 2.83, 5.35], [8.03, 5.84, 7.68], [5.89, 5.51, 3.43], [1.42, 1.39, 8.07], [3.94, 4.12, 0.76], [6.92, 7.94, 6.83], [5.91, 3.23, 6.55], [3.18, 7.22, 1.18], [8.76, 6.06, 3.23], [4.54, 5.81, 3.34], [3.58, 0.31, 4.81], [5.87, 4.87, 8.44], [8.09, 3.65, 3.56], [0.75, 5.56, 6.13], [6.27, 3.46, 1.81], [3.51, 4.74, 3.23], [7.05, 5.78, 8.86], [6.45, 4.07, 3.2], [6.72, 8.35, 5.58], [4.07, 4.7, 6.58], [0.92, 5.4, 0.77], [4.18, 7.41, 0.05], [4.44, 3.3, 6.53], [0.84, 6.69, 1.26], [7.82, 8.84, 3.47], [2.19, 7.31, 5.38], [1.59, 2.38, 5.64], [8.24, 7.2, 7.09], [8.36, 2.2, 3.11], [5.87, 2.01, 2.14], [8.06, 3.6, 5.13], [8.1, 6.55, 4.51], [1.66, 0.03, 1.27], [1.61, 7.64, 8.23], [0.03, 1.86, 1.95], [3.86, 7.14, 3.59], [1.48, 5.25, 8.43], [2.29, 6.38, 7.75], [5.42, 3.93, 0.6], [0.94, 7.82, 5.44], [5.97, 8.72, 7.75], [5.25, 8.22, 9.0], [3.4, 3.03, 8.96], [3.21, 7.78, 2.55], [4.95, 0.65, 4.23], [2.85, 4.36, 4.44], [2.55, 1.82, 6.97], [2.26, 3.11, 4.49], [0.16, 8.09, 7.92]], "H": [[3.16, 8.8, 6.81], [7.56, 2.17, 8.05], [7.89, 4.6, 5.47], [7.43, 5.4, 6.88], [7.27, 3.41, 1.41], [6.08, 6.33, 5.32], [5.34, 8.32, 2.05], [0.72, 4.85, 5.32], [7.76, 3.54, 0.0], [6.86, 8.17, 1.24], [6.73, 1.45, 0.4], [5.2, 8.91, 3.54], [3.09, 0.32, 8.86], [3.97, 1.54, 1.12], [2.03, 4.33, 8.37], [4.95, 3.77, 4.59], [3.1, 6.15, 1.33], [6.71, 6.77, 0.03], [4.27, 7.51, 5.65], [3.69, 5.08, 0.37], [2.21, 8.41, 7.81], [8.45, 0.87, 7.32], [5.33, 1.57, 7.24], [8.71, 8.24, 8.88], [4.05, 2.83, 5.64], [5.49, 2.97, 0.1], [7.49, 5.41, 0.71], [6.65, 0.38, 8.19], [4.19, 2.29, 3.21], [8.7, 1.95, 6.18]]}}, "density": {"method": "It's an input.", "g_per_cm3": 2.48}, "pressure": {"method": "The static pressure at that density, in r²SCAN+rVV10 by our DFT code.", "known_error": "It was within 1.5 GPa of VASP's in 19 films. It depends on the quench, and isn't a prediction of a deposited film's stress.", "gpa": 6.6}, "thermal_conductivity": {"method": "Calculated by the harmonic theory of Allen and Feldman, in r²SCAN+rVV10 without spin, by our plane-wave PAW DFT code. That relaxed the cell's atoms again at its volume, to 0.003 eV/Å, and found its force constants by perturbation theory, at 500 eV and the k-point (¼, ¼, ¼). They were interpolated to 4×4×4 wavevectors. The long-ranged forces of the Born charges are left out in this cell, where the filled and empty levels at that k-point, which may be a defect's, lie within 0.5 eV, and the levels there are smeared by 0.05 eV. A mode's diffusivity sums its couplings to the others by the heat flux, and we gave that sum's delta function a Gaussian's standard deviation of 2.8 meV, which is four spacings of the lower half of the modes. The modes have Bose–Einstein statistics, and the structure is frozen at every temperature. Anharmonicity, the long free paths of sound waves, any electrons' heat and a film's interfaces are left out.", "known_error": "It failed its check, and can read far too low. For 17 films of silicon nitride, silicon and carbon at room temperature, it gave a median 0.7 of the measured value, and 0.4 to 1.0 for eight in ten. It told them apart no better than one constant does. Hydrogenated silicon came out at a third of the measured value, and a bulk diamond-like carbon at under a tenth. Three carbon films read 0.8 to 1.5 at room temperature, and 0.4 to 0.9 at 100 K.", "cautions": ["Some of these results are doubtful; see the notes after them."], "at_300_k_w_per_m_k": 1.8, "along_x_y_and_z_at_300_k_w_per_m_k": [1.45, 2.01, 1.94], "by_temperature_w_per_m_k": {"100 K": 0.428, "150 K": 0.802, "200 K": 1.17, "250 K": 1.51, "300 K": 1.8, "400 K": 2.23, "500 K": 2.52, "600 K": 2.72}, "notes_on_the_results": {"cautions": ["In this cell, halving or doubling the Gaussian changes the value at 300 K by 11%.", "In this cell, halving or doubling the Gaussian changes the value at 100 K by 34%."]}}, "notes_on_the_results": {"remarks": ["1 of the 6 melts ended with crystallites or stacked layers, and is left out."]}, "run_times": ["r²SCAN+rVV10 relaxation, perturbation theory and Allen–Feldman sums in our DFT code (120 atoms): 456 s on 16 vCPUs (AMD EPYC)."]}